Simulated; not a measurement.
{"formula": "AgBiP2Se6", "space_group": "R-3", "property": "an insulator's gap by GW with its levels iterated, and r²SCAN's screening held", "method": {"name": "evGW₀, starting from the crystal as relaxed in r²SCAN+rVV10", "program": "VASP 6.6.1; our DFT code", "as_run": ["evGW₀, by VASP on top of our DFT code's G₀W₀, on the structure that r²SCAN+rVV10 relaxed in our DFT code, without spin–orbit coupling or phonons. The levels in G are iterated, while the orbitals and the screening stay r²SCAN's."], "by_quantity": ["band gap, least direct gap: evGW₀"], "in_general": "The quasiparticle levels are put back into the Green's function until they reproduce themselves, while the orbitals and the screening stay r²SCAN's. That suits s and p semiconductors, and fails where r²SCAN's bands are poor. Spin–orbit coupling and phonons are left out. On nine simple solids it missed measured gaps, with phonons' effect removed, by 0.1 eV on average and 0.4 at worst. Our DFT code calculates the first step and VASP the further cycles. Our own scripts extrapolate the first step in plane waves and k-points, add the cycles' change, and interpolate onto denser bands."}, "notes": ["evGW₀, by VASP on top of our DFT code's G₀W₀, on the structure that r²SCAN+rVV10 relaxed in our DFT code, without spin–orbit coupling or phonons. The levels in G are iterated, while the orbitals and the screening stay r²SCAN's."], "structure": {"cell": {"a": 6.665, "c": 40.044}, "sites": [["Ag", "6c", 0, 0, 0.0932], ["Bi", "6c", 0, 0, 0.4125], ["P", "6c", 0, 0, 0.2223], ["P", "6c", 0, 0, 0.2789], ["Se", "18f", 0.0009, 0.3746, 0.6274], ["Se", "18f", 0.0113, 0.6475, 0.8716]], "relaxed_in": "r²SCAN+rVV10", "starting_structure": "a measured one from the Crystallography Open Database"}, "values": {"band_gap_by_evGW₀_in_eV": 2.33, "least_direct_gap_by_evGW₀_in_eV": 2.35}, "notes_on_the_results": {"notes": ["Band gap by evGW₀: 2.33 eV, indirect, from a point near k = (0.03, 0.13, 0) to Γ. At their nearest, the two edges' k-points lie 0.17 Å⁻¹ apart. The least direct gap is 2.35 eV, at Γ. Here k is in the reciprocal axes of the conventional cell.", "Between the two edge states r²SCAN gives a gap of 1.66 eV, one step of GW from it gives 2.22 and evGW₀ gives 2.33.", "One step keeps only the share Z of the correction, 0.76 at the top and 0.78 at the bottom, and iterating the levels restores part of the rest.", "Convergence: the first step is our DFT code's, extrapolated in its k-mesh and basis, with a remainder that is fitted to higher cutoffs in small cells. What the cycles add to it is VASP's, on 4 k-points with the screening cut off at 100 eV. The numerical error is about ±0.08 eV, its largest part from the first step's extrapolations."], "on_the_method": {"caveats": ["The numerical error is about ±0.08 eV, its largest part from the first step's extrapolations."], "uncertainty_of_the_calculation": {"band gap": "0.08 eV"}}}, "run_times": {"this_calculation": ["Our DFT code, G₀W₀@r²SCAN quasiparticle energies with their ground state, 3 runs (20 atoms): from 18 s (1 k-point, 1,306 bands, 100 eV screening cutoff) to 35 s (4 k-points, 1,306 bands, 100 eV screening cutoff) on 4 vCPUs (AMD EPYC), summing to 82 s.", "Our DFT code, G₀W₀@r²SCAN quasiparticle energies with their ground state, 2 runs (20 atoms): 47 s (16 k-points, 1,306 bands, 100 eV screening cutoff) and 55 s (1 k-point, 5,036 bands, 260 eV screening cutoff) on 60 vCPUs (AMD EPYC).", "Our DFT code, G₀W₀@r²SCAN quasiparticle energies with their ground state (20 atoms, 1 k-point, 2,619 bands, 165 eV screening cutoff): 17 s on 16 vCPUs (AMD EPYC).", "Our DFT code, r²SCAN+rVV10 single point with band energies (20 atoms, 25 k-points, bands at 2 k-points): 8 s on 4 vCPUs (AMD EPYC).", "Our DFT code, r²SCAN single point (20 atoms, 25 k-points): 11 s on 4 vCPUs (AMD EPYC).", "Our DFT code, r²SCAN single point (20 atoms, 98 k-points): 10 s on 16 vCPUs (AMD EPYC).", "Our DFT code, r²SCAN single point with band energies, 3 runs (20 atoms, 25 k-points): from 8 s (bands at 19 k-points) to 10 s (bands at 41 k-points) on 16 vCPUs (AMD EPYC), summing to 27 s.", "Our DFT code, r²SCAN single point with band energies (20 atoms, 25 k-points, bands at 2 k-points): 8 s on 4 vCPUs (AMD EPYC).", "Our DFT code, r²SCAN+SOC single point with band energies (20 atoms, 25 k-points, with a search for the band edges over many further k-points): 20 s on 16 vCPUs (AMD EPYC)."]}}